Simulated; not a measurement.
{"formula": "Pd2AgSb2", "space_group": "C2/m", "property": "plasma frequency and Fermi velocity", "method": {"name": "r²SCAN", "program": "The DFT code and BoltzTraP2 26.3.1", "known_error": "In our tests on 28 metals, its plasma frequencies missed the measured ones by 13% in the median and were mostly too high, most of all in the magnets Fe and FeSn, at 1.7 and 2.6 times the measured."}, "notes": ["BoltzTraP2 interpolated the bands from 1700 irreducible k-points. The sums over the Fermi surface are at 300 K, without spin–orbit coupling. The plasma frequency is Drude's, unscreened. All electrons are taken to have one mean free path λ, which isn't calculated. Correlations that make electrons heavier are left out."], "values": {"plasma_frequency_eV": 4.93, "rms_fermi_velocity_1e5_m_per_s": 7.48, "resistivity_times_mean_free_path_1e-16_ohm_m2": 16.3, "lowest_plasma_frequency_eV": 4.15, "highest_plasma_frequency_eV": 5.43, "resistivity_times_mean_free_path_along_best_axis_1e-16_ohm_m2": 14.3, "resistivity_times_mean_free_path_along_worst_axis_1e-16_ohm_m2": 21.2}, "structure": {"cell": {"a": 8.657, "b": 4.319, "c": 5.475, "beta": 95.09}, "sites": [["Pd", "4i", 0.3113, 0, 0.1917], ["Ag", "2a", 0, 0, 0], ["Sb", "4i", 0.364, 0, 0.6931]], "relaxed_in": "r²SCAN", "starting_structure": "a calculated one from the Alexandria database"}, "ground_state": {"method": "r²SCAN", "program": "dft", "energy_above_hull_meV_per_atom": 96, "magnetic_order": "none"}, "notes_on_the_results": {"notes": ["The plasma frequency is 5.43 eV at 23° from c, 5.12 along b and 4.15 at 5° from [101], with a root mean square of 4.93. On their own k-mesh, these sums have 0.34 states per eV and atom at the Fermi level.", "The resistivity times λ is 14.3 × 10⁻¹⁶ Ω m² along b, 14.9 at 25° from c and 21.2 at 4° from [101], with a harmonic mean of 16.3."]}, "run_times": {"this_property": ["r²SCAN single point with band energies (5 atoms, 486 k-points, bands at 234 k-points): 36 s on 4 vCPUs (Intel Xeon).", "r²SCAN single point with band energies, 4 runs (5 atoms, 486 k-points): from 7 s (bands at 580 k-points) to 29 s (bands at 1,700 k-points) on 16 vCPUs, summing to 55 s.", "BoltzTraP2, band interpolation and Boltzmann transport, 3 runs (5 atoms, 5 bands): from 10 s (234 irreducible k-points) to 25 s (1,700 irreducible k-points) on 4 vCPUs (Intel Xeon), summing to 46 s.", "Together these used 20 vCPU-minutes."]}}